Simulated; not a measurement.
{"formula": "Ag5Br5Cl2", "space_group": "P-1", "property": "magnetic ground state among collinear orders", "method": {"name": "r²SCAN+rVV10", "program": "dft", "known_error": "On oxides and halides that come out as metals without a U in our tests, it told rightly whether a magnet has a net moment or is an antiferromagnet in 25 of 44, and gave moments to 32 of 38 that have no magnetic order. Its competing phases and elements may have used any of our builds. Put on one zero, their energies agreed within 0.13 meV per atom in nine of ten, but about one magnetic run in fifty ended in another state."}, "notes": ["The moments are spins alone, and a site's is that within a sphere whose radius is about 0.4 of its atom's shortest bond.", "A label such as Ag1 counts that element's sites, in the structure's order.", "Without a U, r²SCAN+rVV10 can turn an insulating oxide or halide with moments into a metal.", "r²SCAN+rVV10 can give a metal moments that are too large, or that the real one lacks, and can choose the wrong order."], "caution": "Some of these results are doubtful; see the notes after them.", "values": {"magnetic_order": "ferromagnetic", "kind_of_order_is_decided_in_this_method": false, "net_moment_μB_per_formula_unit": 0.98, "magnetisation_T": 0.039, "site_moments_μB": {"Ag1": 0.25, "Ag2": 0.04, "Br3": 0.2}, "spin_polarisation_at_fermi_level_percent": -1, "list_of_orders": [{"order": "spins opposed in half of the Ag1–Ag1 pairs at 3.83 Å, half at 6.60 Å and none at 12.22 Å", "energy_meV_per_magnetic_atom": -2.6}, {"order": "spins opposed in none of the Ag1–Ag1 pairs at 3.83 Å, none at 6.60 Å and all at 12.22 Å", "energy_meV_per_magnetic_atom": -1.1}, {"order": "spins opposed in none of the Ag1–Ag1 pairs at 3.83 Å, all at 6.60 Å and none at 12.22 Å", "energy_meV_per_magnetic_atom": -0.3}, {"order": "parallel spins", "energy_meV_per_magnetic_atom": 0}, {"order": "spins opposed in all of the Ag1–Ag1 pairs at 3.83 Å, none at 6.60 Å and none at 12.22 Å", "energy_meV_per_magnetic_atom": 17.2}]}, "structure": {"cell": {"a": 3.827, "b": 6.75, "c": 12.22, "alpha": 78.82, "beta": 88.1, "gamma": 71.23}, "sites": [["Ag", "1a", 0, 0, 0], ["Ag", "2i", 0.0321, 0.4003, 0.254], ["Ag", "2i", 0.3619, 0.7983, 0.4138], ["Br", "1g", 0, 0.5, 0.5], ["Br", "2i", 0.2898, 0.898, 0.6453], ["Br", "2i", 0.3441, 0.2309, 0.065], ["Cl", "2i", 0.6235, 0.3272, 0.7825]], "relaxed_in": "r²SCAN+rVV10", "starting_structure": "a calculated one from the Alexandria database"}, "ground_state": {"method": "r²SCAN+rVV10", "program": "dft", "energy_above_hull_meV_per_atom": 25}, "notes_on_the_results": {"notes": ["By their coarse meshes of k-points, the list's energies can be several meV off.", "The polarisation is averaged over about 0.1 eV, and is negative since it favours the minority spin.", "The crystal's relaxation moved far from the starting structure.", "The magnetic order is undecided, since the lowest states are too close to rank with confidence. One of them has opposed spins and no net moment, and the values are for another.", "No state is clearly lower than this one, of those found from 19 collinear starts. The list's distances and energies, per magnetic atom, are from rougher runs with fewer k-points, on the structure relaxed from parallel spins. With the full k-points, and relaxed only where that promised a gain, the best other state lies 2.1 meV per magnetic atom lower. That is so slight that parallel spins are shown by convention. The list leaves out further states, from +18.9 up. The atoms that count as magnetic here are 1/5 of the Ag."]}}